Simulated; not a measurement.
{"formula": "Y6SbAs2Se3", "space_group": "C2/m", "property": "plasma frequency and Fermi velocity", "method": {"name": "r²SCAN+rVV10", "program": "The DFT code and BoltzTraP2 26.3.1", "known_error": "In our tests on 28 metals, its plasma frequencies missed the measured ones by 13% in the median and were mostly too high, most of all in the magnets Fe and FeSn, at 1.7 and 2.6 times the measured."}, "notes": ["The sums over the Fermi surface are at 300 K, without spin–orbit coupling. The plasma frequency is Drude's, unscreened. All electrons are taken to have one mean free path λ, which isn't calculated. Correlations that make electrons heavier are left out."], "caution": "Some of these results are doubtful; see the notes after them.", "structure": {"cell": {"a": 18.007, "b": 4.127, "c": 8.275, "beta": 103.07}, "sites": [["Y", "4i", 0.1708, 0, 0.0974], ["Y", "4i", 0.1707, 0, 0.5772], ["Y", "4i", 0.4954, 0, 0.739], ["Sb", "2a", 0, 0, 0], ["As", "4i", 0.3327, 0, 0.6649], ["Se", "2c", 0, 0, 0.5], ["Se", "4i", 0.3354, 0, 0.1669]], "relaxed_in": "r²SCAN+rVV10", "starting_structure": "a calculated one from the Alexandria database"}, "values": {"plasma_frequency_eV": 3.99, "rms_fermi_velocity_1e5_m_per_s": 6.73, "resistivity_times_mean_free_path_1e-16_ohm_m2": 21.8, "lowest_plasma_frequency_eV": 3.49, "highest_plasma_frequency_eV": 4.36, "resistivity_times_mean_free_path_along_best_axis_1e-16_ohm_m2": 18.5, "resistivity_times_mean_free_path_along_worst_axis_1e-16_ohm_m2": 27.0}, "ground_state": {"method": "r²SCAN+rVV10", "program": "dft", "energy_above_hull_meV_per_atom": 16, "magnetic_order": "none"}, "notes_on_the_results": {"notes": ["The plasma frequency is 4.36 eV at 3° from a, 4.06 along b and 3.49 at 3° from the normal to the ab plane, with a root mean square of 3.99. On their own k-mesh, these sums have 0.34 states per eV and atom at the Fermi level.", "The resistivity times λ is 18.5 × 10⁻¹⁶ Ω m² at 2° from a, 21.4 along b and 27.0 at 2° from the normal to the ab plane, with a harmonic mean of 21.8.", "A check of the slopes at some points suggests that the interpolation makes the plasma frequency about 5% too low."]}, "run_times": {"this_property": ["r²SCAN+rVV10 single point with band energies, 19 runs (12 atoms, 160 k-points): from 15 s (bands at 82 k-points) to 77 s (bands at 1,739 k-points) on 16 vCPUs (AMD EPYC), summing to 16 min.", "BoltzTraP2, band interpolation and Boltzmann transport, 4 runs (12 atoms, 5 bands): from 4 s (82 irreducible k-points) to 16 s (1,453 irreducible k-points) on 4 vCPUs (AMD EPYC), summing to 32 s.", "BoltzTraP2, band interpolation and Boltzmann transport, 2 runs (12 atoms, 5 bands): 66 s (4,483 irreducible k-points) and 7.3 min (12,178 irreducible k-points) on 32 vCPUs.", "Together these used 8.8 vCPU-hours."]}}